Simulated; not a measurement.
{"formula": "MgCr3(SO4)6", "space_group": "R3", "property": "relaxed structure and formation energy", "method": {"name": "r²SCAN", "program": "dft", "known_error": "On oxides and halides in our tests, it missed measured formation enthalpies by 0.07 eV per atom and volumes by 1% on average. Its competing phases and elements may have used any of our builds. Put on one zero, their energies agreed within 0.13 meV per atom in nine of ten, but about one magnetic run in fifty ended in another state."}, "notes": ["A learned potential took the relaxation's first steps, and DFT finished it. No distortion of lower symmetry was looked for, except any that an order of spins or orbitals brings, so the crystal may be unstable against one.", "The hull is built from a list of measured and predicted phases of these elements, in the same method. Most of those were relaxed by a learned potential and then loosely by DFT, which in a few left the potential's cell as it was.", "In our tests the cohesive energies of 22 transition metals missed by 0.4 eV per atom on average, and a compound carries its elements' errors in proportion.", "A label such as Cr1 counts that element's sites, in the structure's order.", "Our list of phases has no other structure of this formula, so none was compared.", "The relaxed crystal is itself among the listed phases, one from the Materials Project.", "r²SCAN can choose the wrong magnetic order, or give one to a crystal that really has none."], "caution": "Some of these results are doubtful; see the notes after them.", "structure": {"cell": {"a": 8.125, "c": 22.214}, "sites": [["Mg", "3a", 0, 0, 0.0002], ["Cr", "3a", 0, 0, 0.2055], ["Cr", "3a", 0, 0, 0.5108], ["Cr", "3a", 0, 0, 0.7139], ["S", "9b", 0.0428, 0.6687, 0.7758], ["S", "9b", 0.0463, 0.3744, 0.2734], ["O", "9b", 0.0193, 0.805, 0.0529], ["O", "9b", 0.0392, 0.2162, 0.9452], ["O", "9b", 0.0812, 0.2184, 0.5602], ["O", "9b", 0.0979, 0.2307, 0.2562], ["O", "9b", 0.1425, 0.459, 0.331], ["O", "9b", 0.1664, 0.7054, 0.4362], ["O", "9b", 0.1912, 0.753, 0.8234], ["O", "9b", 0.1901, 0.7472, 0.1285]], "relaxed_in": "r²SCAN", "before_relaxation": {"source": "a calculated one from the Materials Project", "space_group": "R3", "cell": {"a": 8.304, "c": 22.342}, "sites": [["Mg", "3a", 0, 0, 0], ["Cr", "3a", 0, 0, 0.2074], ["Cr", "3a", 0, 0, 0.5086], ["Cr", "3a", 0, 0, 0.714], ["S", "9b", 0.0438, 0.6707, 0.7757], ["S", "9b", 0.0452, 0.3757, 0.2736], ["O", "9b", 0.0116, 0.8017, 0.0529], ["O", "9b", 0.0328, 0.212, 0.9448], ["O", "9b", 0.077, 0.219, 0.5591], ["O", "9b", 0.0926, 0.2302, 0.259], ["O", "9b", 0.1393, 0.4619, 0.3308], ["O", "9b", 0.1638, 0.7008, 0.4375], ["O", "9b", 0.1845, 0.7465, 0.8247], ["O", "9b", 0.1874, 0.7444, 0.1255]]}}, "values": {"formation_energy_eV_per_atom": -1.74, "energy_above_hull_meV_per_atom": 7, "cohesive_energy_eV_per_atom": 4.62, "band_gap_eV": 0.05, "gap_is_direct": false, "least_direct_gap_eV": 0.1, "density_g_per_cm3": 2.97, "volume_Å3_per_atom": 12.45, "magnetic_order": "ferromagnetic", "kind_of_order_is_decided_in_this_method": false, "net_moment_μB_per_formula_unit": 8.0, "dimensions_of_bonding": 3, "is_polar": true, "nearest_neighbours_Å": {"S–O": 1.44, "Cr–O": 1.9, "Mg–O": 2.03}, "neighbours": {"Mg": "6 O (3 at 2.03 and 3 at 2.04 Å) [MgO₆ octahedron, angles 84 to 100°]", "Cr1 and Cr3": "6 O at 1.95 to 1.98 Å [CrO₆ octahedron, angles 84 to 100°]", "Cr2": "6 O (3 at 1.90 and 3 at 1.93 Å) [CrO₆ octahedron]", "S1 and S2": "4 O at 1.44 to 1.50 Å", "O1 and O2": "1 S at 1.44 Å and 1 Mg at 2.03 to 2.04 Å", "O3, O4, O5, O6, O7 and O8": "1 S at 1.47 to 1.50 Å and 1 Cr at 1.90 to 1.98 Å (S–O–Cr 135 to 153°)"}, "lowest_mixture_of_other_formulas": [{"formula": "Cr2(SO4)3", "space_group": "R-3", "share_of_atoms": 0.75, "formation_energy_eV_per_atom": -1.728}, {"formula": "MgS2O7", "space_group": "P-1", "share_of_atoms": 0.147, "formation_energy_eV_per_atom": -1.793, "structure_is_from": "the Materials Project"}, {"formula": "MgSO4", "space_group": "Cmcm", "share_of_atoms": 0.088, "formation_energy_eV_per_atom": -2.123, "structure_is_from": "the Materials Project"}, {"formula": "O2", "space_group": "C2/m", "share_of_atoms": 0.015, "formation_energy_eV_per_atom": -0.028, "structure_is_from": "the Materials Project"}], "energy_above_that_mixture_meV_per_atom": 7}, "notes_on_the_results": {"notes": ["Through its 6 O, Mg shares corners with 6 S. Through its 6 O, each Cr shares corners with 6 S. Through its 4 O, each S shares corners with 1 Mg and 3 Cr.", "The formation energy is relative to hcp Mg, antiferromagnetic bcc Cr, orthorhombic S₈ and O₂ molecules.", "The magnetic order is undecided, since the lowest states are too close to rank with confidence.", "The Cr ions lie on a symmetry axis and, by a rough count from the net moment, may have their d level partly filled. Uniform strains that split it led to no clearly lower state, but no run started from a Jahn–Teller distortion that alternates from ion to ion. So r²SCAN could have missed a gap that needs such a distortion, or an order of the orbitals or charges.", "The band gap is indirect, from the zone-boundary point k = (0.5, 0, 0.5) to Γ. Both edges of the gap belong to the majority spin. The least direct gap within one spin lies at the zone-boundary point k = (0.5, 0, 0.5). Here k is in the reciprocal axes of the conventional cell.", "Without a U, the gap in r²SCAN of a compound with moments on an open d shell can be several times too narrow."]}, "run_times": {"relaxation_and_ground_state": ["The learned potential PET-OMat, first guess at the structure, which DFT may not use (34 atoms): 15 s on 4 vCPUs (Intel Xeon).", "r²SCAN single point, 3 runs (34 atoms): from 30 s (4×4×4 k-mesh, spin-polarised, light settings) to 71 s (4×4×4 k-mesh, light settings) on 4 vCPUs (Intel Xeon), summing to 2.2 min.", "r²SCAN single point, 12 runs (spin-polarised, light settings): from 15 s (34 atoms, 4×4×4 k-mesh) to 69 s (68 atoms, 32 k-points) on 16 vCPUs, summing to 7.9 min.", "r²SCAN single point, 4 runs (spin-polarised): from 4 s (68 atoms, 32 k-points, light settings) to 4 s (34 atoms, 6×6×6 k-mesh) on one H100 GPU, summing to 16 s.", "r²SCAN relaxation (34 atoms, 98 k-points, spin-polarised, 10 steps): 81 s on 16 vCPUs (AMD EPYC).", "r²SCAN single point, 9 runs (spin-polarised, light settings): from 17 s to 51 s (both of those: 34 atoms, 4×4×4 k-mesh) on 16 vCPUs, summing to 4.2 min.", "r²SCAN relaxation, 2 runs (34 atoms, spin-polarised): 4.6 min (6×6×6 k-mesh, 2 steps) and 6.4 min (120 k-points, 9 steps) on 16 vCPUs (Intel Xeon).", "r²SCAN single point with band energies, 2 runs (34 atoms, 6×6×6 k-mesh, spin-polarised): 1.7 min (bands at 10 k-points) and 2.1 min (bands at 91 k-points) on 16 vCPUs (Intel Xeon).", "Together these used 7.7 vCPU-hours and 16 s of an H100."]}}